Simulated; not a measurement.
{"formula": "W2O3(PO4)2", "space_group": "Pnma", "property": "point defect", "of": {"defect": "interstitial Li"}, "method": {"name": "HSE06 supercell at one k-point, with the atoms held where r²SCAN left them after a search in PBEsol, and corrected for its size", "program": "VASP 6.6.1, with our DFT code for the band gap and the permittivities, and pydefect 0.10.1 for the correction", "known_error": "This sort of defect wasn't checked systematically, but donors' levels deeper than 0.1 eV were 0.3 eV from measured ones on average, and anion vacancies' 0.5 eV."}, "notes": ["Charges from +1 to −1 were calculated, in a supercell of 120 atoms whose images lie 10.2 Å apart. There, at one mean-value k-point, away from Γ, VASP relaxed seven defect structures with PBEsol, and then, with r²SCAN, the best at each charge that the defect held. A relaxation stops, often at its first step in the second functional, once it is predicted to gain under 4 meV more in the first or 8 meV in the second, and that gain is counted. One that runs out of steps may have up to 50 meV left. The size correction (after Kumagai and Oba) uses a static permittivity of 11.0 to 12.2 by axis.", "VASP then ran HSE06 on three of the defect's structures and on the perfect cell, with the atoms held. Those are the states that were stable in r²SCAN or might become so, and the hybrid hasn't tested any other charge. The valence-band top is the perfect cell's highest level, moved by r²SCAN's step from its k-point to the true top, and the gap of 4.0 eV is HSE06's by our DFT code. These values leave out spin–orbit coupling, which hardly changes the ground state's gap.", "Only its likeliest places were calculated, so a lower one may have been missed.", "The remaining notes are on the crystal's structure and ground state.", "The gap in r²SCAN is typically 20 to 30% too narrow, by our tests."], "caution": "Some of these results are doubtful; see the notes after them.", "values": {"stable_charges": null, "transition_levels": null}, "structure": {"cell": {"a": 15.841, "b": 6.256, "c": 8.019}, "sites": [["W", "4c", 0.0606, 0.25, 0.2356], ["W", "4c", 0.1975, 0.25, 0.597], ["P", "4c", 0.2449, 0.25, 0.003], ["P", "4c", 0.4153, 0.25, 0.5915], ["O", "4c", 0.1043, 0.25, 0.6985], ["O", "4c", 0.1525, 0.25, 0.0399], ["O", "4c", 0.157, 0.25, 0.376], ["O", "4c", 0.2617, 0.25, 0.8148], ["O", "4c", 0.3278, 0.25, 0.5176], ["O", "4c", 0.4813, 0.25, 0.453], ["O", "4c", 0.4881, 0.25, 0.1097], ["O", "8d", 0.0683, 0.5556, 0.206], ["O", "8d", 0.2095, 0.556, 0.5818]], "relaxed_in": "r²SCAN", "starting_structure": "a calculated one from the Materials Project"}, "ground_state": {"method": "r²SCAN", "program": "our DFT code", "energy_above_hull_meV_per_atom": 0, "magnetic_order": "none"}, "notes_on_the_results": {"notes": ["Its levels in HSE06 aren't settled, since not every run finished soundly.", "Counting from the valence-band top, the study from r²SCAN's energies, in the same gap, has (+1/0) at 3.15 eV. That study's energy at a charge of 0 isn't plain r²SCAN's, whose self-interaction tends to spread a carrier. The trapped electron's energy is taken from its orbital, as calculated in the same structure without that carrier.", "These further numbers aren't settled. By HSE06's own states, at +1 and 0, (+1/0) lies 0.58 eV below the conduction-band bottom."]}, "run_times": {"this_property": ["Our DFT code, r²SCAN single point (60 atoms, 12 k-points): 30 s on 4 vCPUs (AMD EPYC).", "Our DFT code, HSE06 single point with band energies (60 atoms, 8 k-points, bands at 2 k-points): 3.2 min on 32 vCPUs (AMD EPYC).", "Our DFT code, r²SCAN single point with band energies (60 atoms, 30 k-points, bands at 4 k-points): 20 s on 16 vCPUs (AMD EPYC).", "Our DFT code, r²SCAN DFPT Γ-point phonons, permittivity and Born charges with their ground state (60 atoms, 12 k-points, further k-points of its own for the field's response): 6.3 min on 16 vCPUs (AMD EPYC).", "pydefect, finite-size charge corrections, 14 runs: 2 to 10 s each on 4 vCPUs, summing to 58 s.", "Its runs, timed or not, include those on the perfect crystal, and the semilocal search for the defect's structures."]}}